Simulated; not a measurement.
{"material": "SnSe on SnSe₂", "family": "stacked monolayers of unlike semiconductors", "design": {"first": "SnSe2", "second": "SnSe"}, "what": "The band offsets of one monolayer on another. The barrier for an electron is the second sheet's conduction edge less the first's, and for a hole the first's valence edge less the second's. Where a sheet's two faces are of different elements, the one named last faces the other sheet. A polar sheet's free structure may be given either way up. No sheet's stability was tested. Structures are Cartesian, in Å.", "method": "Each free sheet is relaxed in r²SCAN+rVV10 within its structure type, after a rough relaxation in PBEsol. Its band edges against the vacuum are HSE06's, with r²SCAN's shift by spin–orbit coupling. A slightly strained common cell, relaxed in r²SCAN+rVV10, adds the dipole that joining makes. It stands for a twisted or incommensurate stack, on which the spacing and binding depend. The sheets' mixing of states and screening of each other are left out, as are excitons, and an alloy is one ordered cell. All is in VASP, without spin polarisation.", "check_against_measurements": {"summary": "No barrier for electrons was scored against a measurement in this family. Five between dichalcogenides of Mo, W or Pt were missed by 0.07 eV on average (Baranowski 2017, Li 2021, Catanzaro 2023, Zhao 2024, Zhang 2025). The one that was found for another sheet, from MoS₂ into BN, is converted from two measurements for holes that disagree (Xing 2020, Huberich 2026), and the calculation is 1.3 eV under their mean. The barrier for holes failed its check, mostly through doubtful measurements that it missed by up to 2.8 eV, as from WSe₂ into SnS₂ (Zribi 2019). It was 0.4 to 0.5 eV too small into BN from three dichalcogenides (Ulstrup 2019, Sushko 2020, Magorrian 2022), and 0.4 too large from MoSe₂ into PbI₂ (Xiao 2020). From WS₂ into GaS it is 0.97 eV, against 0.58 for stoichiometric GaS and 0.92 for a sulphur-poor film (Lu 2021). The least change below is a guess from those misses. No binding energy was checked.", "properties": {"barrier for electrons": {"bar": "unchecked", "least_change_taken_as_resolved": "0.6 eV"}}, "failed": {"barrier for holes": "an error in a change of 1.12 eV, against a bar of 0.35 and 1.07 for predicting no change, mostly through three doubtful measurements among nine"}}, "caution": "Some of these results are doubtful; see the notes after them.", "first": {"name": "SnSe2", "formula": "SnSe2", "structure_type": "octahedra, like CdI₂", "edges_against_the_facing_vacuum_eV": {"r2SCAN": {"valence": -6.34, "conduction": -5.214}, "HSE06": {"valence": -6.574, "conduction": -5.08}, "HSE06_with_spin_orbit_shift": {"valence": -6.52, "conduction": -5.068}}, "edges_in_this_cell's_zone": ["Γ", "M"], "gap_eV": 1.452, "least_direct_gap_eV": 1.83, "vacuum_rise_from_far_to_facing_side_eV": -0.0, "before_relaxing": {"symbols": ["Se", "Sn", "Se"], "cell": [[3.7037, 0.0, 0.0], [-1.85185, 3.207498, 0.0], [0.0, 0.0, 16.922763]], "positions": [[-0.0, 2.138332, 7.0], [0.0, 0.0, 8.461381], [1.85185, 1.069166, 9.922763]]}, "relaxed": {"symbols": ["Se", "Sn", "Se"], "cell": [[3.819432, 0.0, 0.0], [-1.909716, 3.307725, 0.0], [0.0, 0.0, 17.158352]], "positions": [[-0.0, 2.20515, 7.0], [-0.0, 0.0, 8.579176], [1.909716, 1.102575, 10.158352]]}}, "second": {"name": "SnSe", "formula": "SnSe", "structure_type": "puckered, like black phosphorus", "edges_against_the_facing_vacuum_eV": {"r2SCAN": {"valence": -4.606, "conduction": -3.235}, "HSE06": {"valence": -4.74, "conduction": -3.15}, "HSE06_with_spin_orbit_shift": {"valence": -4.735, "conduction": -3.224}}, "edges_in_this_cell's_zone": ["0.56 Å⁻¹ from Γ", "0.63 Å⁻¹ from Γ"], "gap_eV": 1.51, "least_direct_gap_eV": 1.711, "vacuum_rise_from_far_to_facing_side_eV": -0.0, "before_relaxing": {"symbols": ["Sn", "Se", "Sn", "Se"], "cell": [[4.2735, 0.0, 0.0], [0.0, 4.7138, 0.0], [0.0, 0.0, 16.7454]], "positions": [[0.0, 0.188552, 9.7454], [2.13675, 2.168348, 9.7454], [2.13675, 2.545452, 7.0], [0.0, -0.188552, 7.0]]}, "relaxed": {"symbols": ["Sn", "Se", "Sn", "Se"], "cell": [[4.174051, 0.0, 0.0], [0.0, 4.486078, 0.0], [0.0, 0.0, 16.911539]], "positions": [[0.0, 0.180593, 9.911539], [2.087026, 2.062446, 9.670984], [2.087026, 2.423632, 7.0], [0.0, 4.305485, 7.240555]]}}, "alignment": "type III by the free sheets, with the conduction edge of SnSe₂ 0.33 eV below the valence edge of SnSe. The dipole would part those edges by 0.18 eV, but it includes electrons that cross between the sheets, which can't open a gap", "barriers_from_first_into_second_eV": {"electron": 1.333, "hole": -1.274}, "stack": {"principal_strains": [[0.0045, -0.0103], [0.0107, -0.0045]], "spacing_A": 3.27, "rigid_binding_meV_per_A2": 18.9, "rise_of_second_sheet_by_the_dipole_eV": -0.511, "before_relaxing": {"symbols": ["Se", "Sn", "Se", "Se", "Sn", "Se", "Se", "Sn", "Se", "Se", "Sn", "Se", "Se", "Sn", "Se", "Se", "Sn", "Se", "Se", "Sn", "Se", "Se", "Sn", "Se", "Se", "Sn", "Se", "Se", "Sn", "Se", "Se", "Sn", "Se", "Se", "Sn", "Se", "Sn", "Se", "Sn", "Se", "Sn", "Se", "Sn", "Se", "Sn", "Se", "Sn", "Se", "Sn", "Se", "Sn", "Se", "Sn", "Se", "Sn", "Se", "Sn", "Se", "Sn", "Se", "Sn", "Se", "Sn", "Se", "Sn", "Se", "Sn", "Se"], "cell": [[10.000968, 0.0, 0.0], [2.870102, 15.070466, 0.0], [0.0, 0.0, 23.885891]], "positions": [[10.010832, 11.721473, 7.0], [9.298239, 13.814594, 8.579176], [7.86812, 12.140097, 10.158352], [6.438001, 10.465601, 7.0], [5.725408, 12.558722, 8.579176], [4.295289, 10.884225, 10.158352], [9.293307, 7.953857, 7.0], [8.580713, 10.046977, 8.579176], [7.150595, 8.372481, 10.158352], [2.86517, 9.209729, 7.0], [2.152577, 11.302849, 8.579176], [10.723426, 9.628353, 10.158352], [5.720476, 6.697985, 7.0], [5.007882, 8.791105, 8.579176], [3.577763, 7.116609, 10.158352], [8.575781, 4.186241, 7.0], [7.863188, 6.279361, 8.579176], [6.433069, 4.604865, 10.158352], [2.147645, 5.442113, 7.0], [1.435051, 7.535233, 8.579176], [10.0059, 5.860737, 10.158352], [5.00295, 2.930368, 7.0], [4.290357, 5.023489, 8.579176], [2.860238, 3.348992, 10.158352], [7.858255, 0.418624, 7.0], [7.145662, 2.511744, 8.579176], [5.715543, 0.837248, 10.158352], [1.430119, 1.674496, 7.0], [0.717526, 3.767616, 8.579176], [9.288374, 2.09312, 10.158352], [7.155527, 14.233218, 7.0], [3.572831, 1.255872, 8.579176], [5.012815, 14.651842, 10.158352], [3.582696, 12.977346, 7.0], [0.0, 0.0, 8.579176], [11.440951, 13.39597, 10.158352], [5.128237, 11.548685, 13.974352], [7.743322, 10.45511, 14.214907], [8.074158, 10.60678, 16.885891], [8.906526, 13.280822, 16.645336], [9.237363, 13.432493, 13.974352], [11.852447, 12.338918, 14.214907], [12.183284, 12.490588, 16.885891], [13.015652, 15.164631, 16.645336], [2.801828, 5.89726, 13.974352], [5.416912, 4.803685, 14.214907], [5.747749, 4.955355, 16.885891], [6.580117, 7.629398, 16.645336], [6.910953, 7.781068, 13.974352], [9.526038, 6.687493, 14.214907], [9.856875, 6.839164, 16.885891], [10.689242, 9.513206, 16.645336], [11.020079, 9.664876, 13.974352], [3.634196, 8.571301, 14.214907], [3.965033, 8.722972, 16.885891], [4.7974, 11.397014, 16.645336], [0.475418, 0.245835, 13.974352], [5.960605, 14.222726, 14.214907], [6.291442, 14.374396, 16.885891], [4.253707, 1.977973, 16.645336], [4.584544, 2.129643, 13.974352], [7.199629, 1.036068, 14.214907], [7.530465, 1.187739, 16.885891], [8.362833, 3.861781, 16.645336], [8.69367, 4.013452, 13.974352], [1.307787, 2.919877, 14.214907], [1.638623, 3.071547, 16.885891], [2.470991, 5.745589, 16.645336]]}, "relaxed": {"symbols": ["Se", "Sn", "Se", "Se", "Sn", "Se", "Se", "Sn", "Se", "Se", "Sn", "Se", "Se", "Sn", "Se", "Se", "Sn", "Se", "Se", "Sn", "Se", "Se", "Sn", "Se", "Se", "Sn", "Se", "Se", "Sn", "Se", "Se", "Sn", "Se", "Se", "Sn", "Se", "Sn", "Se", "Sn", "Se", "Sn", "Se", "Sn", "Se", "Sn", "Se", "Sn", "Se", "Sn", "Se", "Sn", "Se", "Sn", "Se", "Sn", "Se", "Sn", "Se", "Sn", "Se", "Sn", "Se", "Sn", "Se", "Sn", "Se", "Sn", "Se"], "cell": [[10.000968, 0.0, 0.0], [2.870102, 15.070466, 0.0], [0.0, 0.0, 23.377934]], "positions": [[10.000991, 11.732527, 7.00522], [9.296379, 13.815574, 8.607568], [7.859967, 12.133915, 10.196812], [6.414694, 10.469362, 7.000489], [5.72408, 12.557744, 8.600653], [4.282123, 10.873394, 10.185604], [9.289006, 7.941191, 7.011167], [8.573325, 10.056727, 8.571795], [7.168305, 8.391395, 10.181293], [2.849624, 9.200648, 7.0], [12.150834, 11.307679, 8.579651], [10.724933, 9.632295, 10.174096], [5.722173, 6.692894, 7.022892], [5.002221, 8.789442, 8.581542], [3.592156, 7.121528, 10.194038], [8.579597, 4.17829, 7.023384], [7.871391, 6.271576, 8.600567], [6.45152, 4.604777, 10.20223], [2.150223, 5.43572, 7.021333], [1.438659, 7.526101, 8.587659], [10.020599, 5.851634, 10.198781], [5.007987, 2.928543, 7.030942], [4.293988, 5.016945, 8.611426], [2.874573, 3.355539, 10.215633], [7.85233, 0.427634, 7.027872], [7.152908, 2.514798, 8.614181], [5.715704, 0.827974, 10.2096], [1.431811, 1.682573, 7.033556], [0.721891, 3.765076, 8.6155], [9.293569, 2.086435, 10.219016], [7.146537, 14.240569, 7.025715], [3.576256, 1.258643, 8.613706], [5.008741, 14.652042, 10.201697], [3.579993, 12.985495, 7.016761], [9.998382, 0.000595, 8.612429], [11.436743, 13.394612, 10.200052], [5.156428, 11.549306, 13.50355], [7.759987, 10.441846, 13.647615], [8.077959, 10.590501, 16.346439], [8.89994, 13.281466, 16.119156], [9.267977, 13.430427, 13.437013], [11.873072, 12.332357, 13.672351], [12.186465, 12.476083, 16.360595], [0.134613, 0.096242, 16.120913], [2.807316, 5.887336, 13.437262], [5.401953, 4.823039, 13.690267], [5.743707, 4.947128, 16.374798], [6.566332, 7.643342, 16.203164], [6.900694, 7.752999, 13.505652], [9.52322, 6.726697, 13.690972], [9.850512, 6.828372, 16.377934], [10.674602, 9.522299, 16.251992], [11.017545, 9.641889, 13.56076], [3.640598, 8.592753, 13.65502], [3.965954, 8.710839, 16.351373], [4.786871, 11.400475, 16.186134], [0.479678, 0.230678, 13.432096], [5.975093, 14.244416, 13.685401], [6.297244, 14.364539, 16.363254], [4.235913, 1.986349, 16.131708], [4.590392, 2.127285, 13.442756], [7.20007, 1.057411, 13.661797], [7.539273, 1.180039, 16.345654], [8.337506, 3.872825, 16.110735], [8.704797, 4.021537, 13.423751], [1.286921, 2.926064, 13.658035], [1.642409, 3.062694, 16.345326], [2.451011, 5.759018, 16.125789]]}}, "notes_on_the_results": {"warnings": ["Whatever its alignment is said to be, the junction has next to no gap, by HSE06's or r²SCAN's edges or at the k-points of the strained stack. Electrons can then cross between the sheets, which the stack's coarse k-mesh counts badly, so the dipole, the barriers and the type of alignment are unreliable."]}, "run_times": ["r²SCAN+rVV10 relaxation of a free sheet in VASP, on 8×8 k-points, 2 runs (3 to 4 atoms): 211 to 1,652 s each on 16 vCPUs (AMD EPYC).", "r²SCAN and HSE06 bands of a free sheet in VASP, on 12×12 k-points (3 atoms): 139 s on 16 vCPUs (Intel Xeon).", "r²SCAN bands of a free sheet with spin–orbit coupling in VASP, on 24×24 k-points (3 atoms): 206 s on 16 vCPUs (AMD EPYC).", "r²SCAN and HSE06 bands of a free sheet in VASP, on 12×10 k-points (4 atoms): 305 s on 16 vCPUs (AMD EPYC).", "r²SCAN bands of a free sheet with spin–orbit coupling in VASP, on 36×30 k-points (4 atoms): 1,364 s on 16 vCPUs (AMD EPYC).", "r²SCAN+rVV10 search for the stack's spacing in VASP, on 2×2 k-points (68 atoms): 4,050 s on 60 vCPUs (AMD EPYC).", "r²SCAN+rVV10 relaxation of the stack in VASP, on 2×2 k-points, 2 runs (68 atoms): 7,414 to 10,986 s each on 60 vCPUs (AMD EPYC).", "r²SCAN+rVV10 energy and dipole of the stack in VASP, on 2×2 k-points (68 atoms): 622 s on 60 vCPUs (AMD EPYC).", "r²SCAN+rVV10 energy and dipole of the stack's lower sheet in VASP, on 2×2 k-points (36 atoms): 2,723 s on 60 vCPUs (AMD EPYC).", "r²SCAN+rVV10 energy and dipole of the stack's upper sheet in VASP, on 2×2 k-points (32 atoms): 493 s on 60 vCPUs (AMD EPYC)."]}